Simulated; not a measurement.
{"formula": "Sr(NO3)2", "space_group": "Pa-3", "property": "point defect", "of": {"defect": "S on O's site"}, "method": {"name": "r²SCAN supercell at one k-point, searched from several starting structures in PBEsol, corrected for its size, and set against HSE06's band edges", "program": "VASP 6.6.1, with our DFT code for the band edges and the permittivity, and pydefect 0.10.1 for the correction"}, "notes": ["The remaining notes are on the crystal's structure and ground state.", "The gap in r²SCAN is typically 20 to 30% too narrow, by our tests."], "caution": "Some of these results are doubtful; see the notes after them.", "values": {"host_band_gap_eV": 5.88, "stable_charges": [2, 0], "further_charges_may_be_stable": true, "transition_levels": [{"charges": "+2/0", "above_valence_band_eV": 1.21, "below_conduction_band_eV": 4.67}], "formation_energy_with_fermi_level_at_valence_band_top_eV": {"+2": 6.58, "+1": 7.81, "0": 9.01}, "formation_energy_with_fermi_level_in_mid_gap_eV": 9.01, "growth_for_these_energies": {"chemical_potentials_from_elements_at_0_K_eV": {"S": -7.06, "O": -0.51}, "in_equilibrium_with": ["N₂ gas at 1000 K and 1 bar", "solid SrO from the Materials Project", "solid SrSO₄ from the Materials Project"]}}, "structure": {"cell": {"a": 7.767}, "sites": [["Sr", "4a", 0, 0, 0], ["N", "8c", 0.3412, 0.3412, 0.3412], ["O", "24d", 0.0273, 0.7296, 0.7806]], "relaxed_in": "r²SCAN", "starting_structure": "a measured one from the Crystallography Open Database"}, "ground_state": {"method": "r²SCAN", "program": "our DFT code", "energy_above_hull_meV_per_atom": 0, "magnetic_order": "none"}, "notes_on_the_results": {"notes": ["Charges from +2 to −2 were calculated, in a supercell of 72 atoms whose images lie 11.0 Å apart. There, at one mean-value k-point, away from Γ, VASP relaxed 18 defect structures with PBEsol, and then, with r²SCAN, the best at each charge that the defect held. A relaxation stops, often at its first step in the second functional, once it is predicted to gain under 4 meV more in the first or 8 meV in the second, and that gain is counted. One that runs out of steps may have up to 50 meV left. The size correction (after Kumagai and Oba) uses a static permittivity of 5.6.", "Aligned by the mean electrostatic potential, HSE06's valence-band top lies 0.93 eV below r²SCAN's, and its conduction-band bottom 0.58 eV above r²SCAN's, whose gap is 4.36 eV with the supercell's settings. Unless it is said below, a deep level stays put while those edges move, so its depth changes by that edge's shift.", "The level (+2/0) takes more than one electron at once, but there the charge +1 lies 0.02 eV higher, so near that a negative U isn't shown.", "At a charge of 0, it has 1 N at 1.65 Å, where O had 1 N at 1.25 Å, and lies 0.3 Å off the site. At a charge of −1, with one unpaired electron and 47% of the atoms' spin on one N, it has 1 N at 1.68 Å, where O had 1 N at 1.25 Å, and lies 0.5 Å off the site. At a charge of +2, it has 1 O at 1.54 Å and 1 N at 1.87 Å, where O had 1 N at 1.25 Å, and lies 0.9 Å off the site, and one O atom has moved 1.3 Å off its site.", "At a charge of −2 it or the atoms near it can rearrange, but the best such structure that was found misses being stable by 0.18 eV where it comes nearest: it has 4 O at 2.75 to 3.13 Å, 3 Sr at 2.85 to 3.02 Å and 3 N at 3.03 to 3.15 Å, where O had 2 N at 1.25 to 3.06 Å, 2 Sr at 2.71 to 2.82 Å and 2 O at 2.89 to 3.04 Å (of which 1 N is now 3.98 Å away), and lies 1.9 Å off the site, and one O atom has moved 1.3 Å away from the defect's site.", "By these energies the crystal can't form from N₂ and O₂ at 1000 K and 1 bar (−1.03 eV for N and −1.10 eV for O), so the growth that needs the least of those gases is taken, whether or not it is the best.", "At a charge of +2 the defect can capture an electron from the conduction-band bottom, which frees 4.65 eV. Its luminescence isn't settled, since the run at a charge of +1 with the atoms held didn't finish. This capture is at the level (+2/+1), 1.23 eV above the valence-band top and 4.65 eV below the conduction-band bottom. That isn't among the levels above, since the state at a charge of +1 misses being stable by 0.02 eV where it comes nearest. In that state, with one unpaired electron and 54% of the atoms' spin on one S, it has 1 N at 1.70 Å, where O had 1 N at 1.25 Å, and lies 0.7 Å off the site.", "At a charge of −1, but for the move of the conduction-band bottom to HSE06's, electrons are bound hardly more deeply than in the perfect crystal, if at all, and may lie on the host. So that charge isn't counted. Whether a charge more negative than 0 is stable isn't known, since that turns on an energy that this method can't give.", "These numbers aren't settled, and are only for information. With the Fermi level at the valence-band top, the formation energy came out at 14.21 eV at a charge of −1 and 20.27 eV at −2. Counted from the valence-band top, the runs put the level (0/−1) at 5.21 eV.", "The size correction reaches 1.6 eV, so the energy at a charge of +2 is less sure. An electron that might trap itself beside it wasn't sought. Only the nearest neighbours are listed, so longer bonds may be left out. HSE06 often makes so wide a gap too narrow, by a few tenths of an eV or, in the widest, by over 2 eV, so levels may lie further from one edge or both than is given, and one just inside the true gap may be missed. The edges' error also passes into the formation energies of charged states, and of those with a shallow or localised carrier."], "on_the_method": {"known_error": "This sort of defect wasn't checked systematically, but donors' levels deeper than 0.1 eV were 0.4 eV from measured ones on average, and anion vacancies' 0.6 eV; formation energies were 0.5 eV off for Schottky and Frenkel pairs, nearly all in halides, and a like calculation of neutral oxygen vacancies was 0.8 eV off."}}, "run_times": {"this_property": ["Our DFT code, r²SCAN single point (36 atoms, 3×3×3 k-mesh): 7 s on 4 vCPUs (Intel Xeon 6975P-C).", "Our DFT code, HSE06 single point (36 atoms, 3×3×3 k-mesh): 44 s on 16 vCPUs (AMD EPYC).", "Our DFT code, HSE06 single point with band energies (36 atoms, 3×3×3 k-mesh, bands at 1 k-point): 76 s on 16 vCPUs (AMD EPYC).", "Our DFT code, r²SCAN single point with band energies (36 atoms, 54 k-points, bands at 4 k-points): 16 s on 4 vCPUs (AMD EPYC).", "Our DFT code, r²SCAN DFPT Γ-point phonons, permittivity and Born charges with their ground state (36 atoms, 3×3×3 k-mesh, further k-points of its own for the field's response): 47 s on 16 vCPUs (AMD EPYC).", "pydefect, finite-size charge corrections, 17 runs: 2 to 3 s each on 4 vCPUs, summing to 41 s.", "Its runs, timed or not, include those on the perfect crystal, and any on an element, but not those behind its hull of competing phases."]}}